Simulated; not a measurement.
{"material": "amorphous Zn₀.₈Si₀.₂O₁.₂ on GaN", "family": "amorphous insulators on GaN and silicon carbide", "design": {"channel": "GaN", "host": "Zn", "guest": "Si", "share": 0.2, "nitrogen": 0}, "what": "one periodic stack of amorphous Zn₀.₈Si₀.₂O₁.₂ and GaN(0001), with two interfaces", "formula": "Ga120Zn52H18N120O87Si13", "method": "Quenched from the melt with the learned potential PET-MAD, and partly relaxed in r²SCAN with the channel's inner planes held. The barriers use this stack's line-up, HSE06 edges for the channel, and dielectric-dependent PBE0 edges for the vibrating glass. The channel is two mirrored halves, whose backs are capped with hydrogen and face each other across a gap.", "check_against_measurements": {"summary": "Barriers for holes were compared with 18 photoemission values from three groups, mostly of simple oxides on GaN. A change of insulator within one group's values was 0.63 eV off, against 1.03 eV for predicting no change, but among the metal oxides alone it was hardly better than predicting no change. Barriers for electrons failed the same check (1.6 eV off, no better than no change), and oxynitrides, the interface's own dipole and the other properties are unchecked.", "properties": {"barrier for holes": {"bar": "missed, with an error in a change of 0.63 eV, where 0.5 was allowed and predicting no change gives 1.03", "least_change_taken_as_resolved": "0.65 eV"}}, "failed": {"barrier for electrons": "an error in a change of 1.63 eV, against a bar of 0.50 and 1.60 for predicting no change"}}, "known_limit": "Against 12 measured cases on GaN and SiC, ten of this method's conduction edges were within about 0.8 eV, as often high as low. MgO's was about 3 eV too low, and that of an oxide of Al and Ti 1.5 eV too high. So a change in the barrier for electrons between insulators was no better than predicting none.", "caveats": ["By our own rule, a cell is partly crystallised if its cations' strongest Bragg peak is over half a perfect crystal's. Glassy ones have 0.15 to 0.4 of it, and some lie between.", "The hybrid's gaps of these glasses can miss those of real films by about 2 eV either way. Silica's is 9.9 eV against a measured 8.9 (Afanas'ev and Stesmans, 2000), and MgO's barriers on GaN are 2.3 eV for holes and 0.1 for electrons, against a measured 1.2 and 2.8 (Supardan and colleagues, 2019)."], "against_photoemission": "This very pair wasn't compared. In the check's ZnO on GaN, the barrier for holes is 0.71 eV below one group's measured value. This design may miss by another amount.", "quench_ps": 15.0, "partly_crystallised": false, "strongest_bragg_peak_of_the_cations": 0.199, "barriers_ev": {"electrons": 0.667, "holes": 0.575}, "r2scan_gap_at_one_k_point_ev": 1.754, "largest_force_left_ev_angstrom": 0.098, "structure_from_learned_potential": {"lattice_angstrom": [[9.567, 5.524, 0.0], [-9.567, 5.524, 0.0], [0.0, 0.0, 49.214]], "sites_fractional": [["Ga", 0.9988, 0.5011, 0.5672], ["Ga", 0.1644, 0.8363, 0.5687], ["Ga", 0.9958, 0.9993, 0.5713], ["Ga", 0.1616, 0.3312, 0.569], ["Ga", 0.33, 0.6684, 0.5693], ["Ga", 0.3294, 0.1667, 0.5692], ["Ga", 0.4962, 0.4991, 0.5692], ["Ga", 0.66, 0.834, 0.5709], ["Ga", 0.4979, 0.0061, 0.5716], ["Ga", 0.6714, 0.3388, 0.5692], ["Ga", 0.8321, 0.665, 0.569], ["Ga", 0.8298, 0.1663, 0.5697], ["N", 0.1646, 0.6688, 0.5561], ["N", 0.3325, 0.0026, 0.5566], ["N", 0.1617, 0.1645, 0.5569], ["N", 0.3304, 0.4996, 0.5568], ["N", 0.497, 0.8377, 0.5576], ["N", 0.4997, 0.3339, 0.5573], ["N", 0.6641, 0.6678, 0.5579], ["N", 0.8291, 0.9977, 0.5575], ["N", 0.6645, 0.169, 0.5571], ["N", 0.8338, 0.5027, 0.5552], ["N", 0.9954, 0.8342, 0.557], ["N", 0.9971, 0.3331, 0.5562], ["Ga", 0.1668, 0.6672, 0.5168], ["Ga", 0.334, 0.0004, 0.5172], ["Ga", 0.1657, 0.1658, 0.5173], ["Ga", 0.3329, 0.4999, 0.5172], ["Ga", 0.5, 0.8345, 0.5177], ["Ga", 0.5001, 0.3333, 0.5173], ["Ga", 0.6665, 0.6673, 0.5176], ["Ga", 0.833, 0.9994, 0.5177], ["Ga", 0.6661, 0.1665, 0.5175], ["Ga", 0.8331, 0.5003, 0.5163], ["Ga", 0.9995, 0.8339, 0.5173], ["Ga", 0.9995, 0.3328, 0.5169], ["N", 0.0, 0.5, 0.5043], ["N", 0.1667, 0.8333, 0.5043], ["N", 0.0, 0.0, 0.5043], ["N", 0.1667, 0.3333, 0.5043], ["N", 0.3333, 0.6667, 0.5043], ["N", 0.3333, 0.1667, 0.5043], ["N", 0.5, 0.5, 0.5043], ["N", 0.6667, 0.8333, 0.5043], ["N", 0.5, 0.0, 0.5043], ["N", 0.6667, 0.3333, 0.5043], ["N", 0.8333, 0.6667, 0.5043], ["N", 0.8333, 0.1667, 0.5043], ["Ga", 0.0, 0.5, 0.4646], ["Ga", 0.1667, 0.8333, 0.4646], ["Ga", 0.0, 0.0, 0.4646], ["Ga", 0.1667, 0.3333, 0.4646], ["Ga", 0.3333, 0.6667, 0.4646], ["Ga", 0.3333, 0.1667, 0.4646], ["Ga", 0.5, 0.5, 0.4646], ["Ga", 0.6667, 0.8333, 0.4646], ["Ga", 0.5, 0.0, 0.4646], ["Ga", 0.6667, 0.3333, 0.4646], ["Ga", 0.8333, 0.6667, 0.4646], ["Ga", 0.8333, 0.1667, 0.4646], ["N", 0.1667, 0.6667, 0.4516], ["N", 0.3333, 1.0, 0.4516], ["N", 0.1667, 0.1667, 0.4516], ["N", 0.3333, 0.5, 0.4516], ["N", 0.5, 0.8333, 0.4516], ["N", 0.5, 0.3333, 0.4516], ["N", 0.6667, 0.6667, 0.4516], ["N", 0.8333, 1.0, 0.4516], ["N", 0.6667, 0.1667, 0.4516], ["N", 0.8333, 0.5, 0.4516], ["N", 0.0, 0.8333, 0.4516], ["N", 1.0, 0.3333, 0.4516], ["Ga", 0.1667, 0.6667, 0.4118], ["Ga", 0.3333, 1.0, 0.4118], ["Ga", 0.1667, 0.1667, 0.4118], ["Ga", 0.3333, 0.5, 0.4118], ["Ga", 0.5, 0.8333, 0.4118], ["Ga", 0.5, 0.3333, 0.4118], ["Ga", 0.6667, 0.6667, 0.4118], ["Ga", 0.8333, 1.0, 0.4118], ["Ga", 0.6667, 0.1667, 0.4118], ["Ga", 0.8333, 0.5, 0.4118], ["Ga", 0.0, 0.8333, 0.4118], ["Ga", 1.0, 0.3333, 0.4118], ["N", 0.0, 0.5, 0.3988], ["N", 0.1667, 0.8333, 0.3988], ["N", 0.0, 0.0, 0.3988], ["N", 0.1667, 0.3333, 0.3988], ["N", 0.3333, 0.6667, 0.3988], ["N", 0.3333, 0.1667, 0.3988], ["N", 0.5, 0.5, 0.3988], ["N", 0.6667, 0.8333, 0.3988], ["N", 0.5, 0.0, 0.3988], ["N", 0.6667, 0.3333, 0.3988], ["N", 0.8333, 0.6667, 0.3988], ["N", 0.8333, 0.1667, 0.3988], ["Ga", 0.0, 0.5, 0.359], ["Ga", 0.1667, 0.8333, 0.359], ["Ga", 0.0, 0.0, 0.359], ["Ga", 0.1667, 0.3333, 0.359], ["Ga", 0.3333, 0.6667, 0.359], ["Ga", 0.3333, 0.1667, 0.359], ["Ga", 0.5, 0.5, 0.359], ["Ga", 0.6667, 0.8333, 0.359], ["Ga", 0.5, 0.0, 0.359], ["Ga", 0.6667, 0.3333, 0.359], ["Ga", 0.8333, 0.6667, 0.359], ["Ga", 0.8333, 0.1667, 0.359], ["N", 0.1667, 0.6667, 0.346], ["N", 0.3333, 1.0, 0.346], ["N", 0.1667, 0.1667, 0.346], ["N", 0.3333, 0.5, 0.346], ["N", 0.5, 0.8333, 0.346], ["N", 0.5, 0.3333, 0.346], ["N", 0.6667, 0.6667, 0.346], ["N", 0.8333, 1.0, 0.346], ["N", 0.6667, 0.1667, 0.346], ["N", 0.8333, 0.5, 0.346], ["N", 0.0, 0.8333, 0.346], ["N", 1.0, 0.3333, 0.346], ["H", 0.3333, 1.0, 0.3253], ["H", 0.1667, 0.1667, 0.3253], ["H", 0.3333, 0.5, 0.3253], ["H", 0.5, 0.8333, 0.3253], ["H", 0.6667, 0.6667, 0.3253], ["H", 0.6667, 0.1667, 0.3253], ["H", 0.8333, 0.5, 0.3253], ["H", 0.0, 0.8333, 0.3253], ["H", 1.0, 0.3333, 0.3253], ["Ga", 0.0016, 0.4991, 0.9999], ["Ga", 0.1699, 0.8315, 0.0021], ["Ga", 0.0067, 0.0004, 0.9993], ["Ga", 0.1694, 0.3314, 0.9978], ["Ga", 0.3338, 0.6645, 0.0019], ["Ga", 0.3423, 0.166, 0.0006], ["Ga", 0.5018, 0.499, 0.0], ["Ga", 0.6692, 0.8335, 0.9992], ["Ga", 0.4982, 0.9937, 0.0025], ["Ga", 0.6694, 0.334, 0.9998], ["Ga", 0.8354, 0.6676, 0.9997], ["Ga", 0.8352, 0.1667, 0.9998], ["N", 0.167, 0.6633, 0.0141], ["N", 0.3346, 0.9977, 0.0145], ["N", 0.1728, 0.1671, 0.0122], ["N", 0.3328, 0.4967, 0.0124], ["N", 0.503, 0.8302, 0.0141], ["N", 0.5047, 0.3346, 0.0133], ["N", 0.6691, 0.6679, 0.0128], ["N", 0.8377, 0.0002, 0.0119], ["N", 0.6668, 0.1645, 0.0124], ["N", 0.8344, 0.5, 0.013], ["N", 0.0029, 0.8333, 0.0127], ["N", 0.0029, 0.3316, 0.0122], ["Ga", 0.1664, 0.6657, 0.0533], ["Ga", 0.3333, 0.0, 0.0536], ["Ga", 0.1675, 0.1671, 0.0522], ["Ga", 0.3329, 0.4987, 0.0525], ["Ga", 0.5009, 0.8327, 0.0533], ["Ga", 0.5008, 0.3337, 0.0528], ["Ga", 0.6671, 0.667, 0.0524], ["Ga", 0.8339, 0.9998, 0.0522], ["Ga", 0.6672, 0.167, 0.0527], ["Ga", 0.8335, 0.5002, 0.0526], ["Ga", 1.0, 0.8334, 0.0527], ["Ga", 0.001, 0.3333, 0.0522], ["N", 0.0, 0.5, 0.0658], ["N", 0.1667, 0.8333, 0.0658], ["N", 0.0, 0.0, 0.0658], ["N", 0.1667, 0.3333, 0.0658], ["N", 0.3333, 0.6667, 0.0658], ["N", 0.3333, 0.1667, 0.0658], ["N", 0.5, 0.5, 0.0658], ["N", 0.6667, 0.8333, 0.0658], ["N", 0.5, 0.0, 0.0658], ["N", 0.6667, 0.3333, 0.0658], ["N", 0.8333, 0.6667, 0.0658], ["N", 0.8333, 0.1667, 0.0658], ["Ga", 0.0, 0.5, 0.1055], ["Ga", 0.1667, 0.8333, 0.1055], ["Ga", 0.0, 0.0, 0.1055], ["Ga", 0.1667, 0.3333, 0.1055], ["Ga", 0.3333, 0.6667, 0.1055], ["Ga", 0.3333, 0.1667, 0.1055], ["Ga", 0.5, 0.5, 0.1055], ["Ga", 0.6667, 0.8333, 0.1055], ["Ga", 0.5, 0.0, 0.1055], ["Ga", 0.6667, 0.3333, 0.1055], ["Ga", 0.8333, 0.6667, 0.1055], ["Ga", 0.8333, 0.1667, 0.1055], ["N", 0.1667, 0.6667, 0.1186], ["N", 0.3333, 1.0, 0.1186], ["N", 0.1667, 0.1667, 0.1186], ["N", 0.3333, 0.5, 0.1186], ["N", 0.5, 0.8333, 0.1186], ["N", 0.5, 0.3333, 0.1186], ["N", 0.6667, 0.6667, 0.1186], ["N", 0.8333, 1.0, 0.1186], ["N", 0.6667, 0.1667, 0.1186], ["N", 0.8333, 0.5, 0.1186], ["N", 0.0, 0.8333, 0.1186], ["N", 1.0, 0.3333, 0.1186], ["Ga", 0.1667, 0.6667, 0.1583], ["Ga", 0.3333, 1.0, 0.1583], ["Ga", 0.1667, 0.1667, 0.1583], ["Ga", 0.3333, 0.5, 0.1583], ["Ga", 0.5, 0.8333, 0.1583], ["Ga", 0.5, 0.3333, 0.1583], ["Ga", 0.6667, 0.6667, 0.1583], ["Ga", 0.8333, 1.0, 0.1583], ["Ga", 0.6667, 0.1667, 0.1583], ["Ga", 0.8333, 0.5, 0.1583], ["Ga", 0.0, 0.8333, 0.1583], ["Ga", 1.0, 0.3333, 0.1583], ["N", 0.0, 0.5, 0.1713], ["N", 0.1667, 0.8333, 0.1713], ["N", 0.0, 0.0, 0.1713], ["N", 0.1667, 0.3333, 0.1713], ["N", 0.3333, 0.6667, 0.1713], ["N", 0.3333, 0.1667, 0.1713], ["N", 0.5, 0.5, 0.1713], ["N", 0.6667, 0.8333, 0.1713], ["N", 0.5, 0.0, 0.1713], ["N", 0.6667, 0.3333, 0.1713], ["N", 0.8333, 0.6667, 0.1713], ["N", 0.8333, 0.1667, 0.1713], ["Ga", 0.0, 0.5, 0.2111], ["Ga", 0.1667, 0.8333, 0.2111], ["Ga", 0.0, 0.0, 0.2111], ["Ga", 0.1667, 0.3333, 0.2111], ["Ga", 0.3333, 0.6667, 0.2111], ["Ga", 0.3333, 0.1667, 0.2111], ["Ga", 0.5, 0.5, 0.2111], ["Ga", 0.6667, 0.8333, 0.2111], ["Ga", 0.5, 0.0, 0.2111], ["Ga", 0.6667, 0.3333, 0.2111], ["Ga", 0.8333, 0.6667, 0.2111], ["Ga", 0.8333, 0.1667, 0.2111], ["N", 0.1667, 0.6667, 0.2241], ["N", 0.3333, 1.0, 0.2241], ["N", 0.1667, 0.1667, 0.2241], ["N", 0.3333, 0.5, 0.2241], ["N", 0.5, 0.8333, 0.2241], ["N", 0.5, 0.3333, 0.2241], ["N", 0.6667, 0.6667, 0.2241], ["N", 0.8333, 1.0, 0.2241], ["N", 0.6667, 0.1667, 0.2241], ["N", 0.8333, 0.5, 0.2241], ["N", 0.0, 0.8333, 0.2241], ["N", 1.0, 0.3333, 0.2241], ["H", 0.3333, 1.0, 0.2448], ["H", 0.1667, 0.1667, 0.2448], ["H", 0.3333, 0.5, 0.2448], ["H", 0.5, 0.8333, 0.2448], ["H", 0.6667, 0.6667, 0.2448], ["H", 0.6667, 0.1667, 0.2448], ["H", 0.8333, 0.5, 0.2448], ["H", 0.0, 0.8333, 0.2448], ["H", 1.0, 0.3333, 0.2448], ["Zn", 0.9845, 0.1586, 0.945], ["O", 0.6624, 0.8385, 0.9613], ["O", 0.5666, 0.4254, 0.7133], ["Zn", 0.8978, 0.9164, 0.7203], ["Zn", 0.3423, 0.76, 0.8371], ["O", 0.3261, 0.174, 0.6069], ["Si", 0.4281, 0.9919, 0.7235], ["Si", 0.8891, 0.4143, 0.742], ["O", 0.5042, 0.903, 0.7139], ["Si", 0.7265, 0.7362, 0.6745], ["O", 0.9829, 0.2467, 0.6593], ["Zn", 0.297, 0.6595, 0.8924], ["O", 0.5834, 0.6288, 0.8542], ["O", 0.9809, 0.6492, 0.6435], ["Si", 0.776, 0.5531, 0.7823], ["Zn", 0.6647, 0.6625, 0.6222], ["Zn", 0.1631, 0.844, 0.8896], ["O", 0.052, 0.5336, 0.7499], ["Zn", 0.1593, 0.1625, 0.6251], ["O", 0.2423, 0.2373, 0.9131], ["O", 0.9925, 0.9996, 0.6095], ["O", 0.1897, 0.8165, 0.9645], ["O", 0.4633, 0.8127, 0.8724], ["Si", 0.0007, 0.379, 0.8943], ["O", 0.3108, 0.9197, 0.7477], ["Zn", 0.9554, 0.2378, 0.7864], ["O", 0.0589, 0.0827, 0.8763], ["O", 0.5647, 0.1374, 0.7329], ["Zn", 0.5868, 0.3899, 0.6776], ["Zn", 0.8615, 0.5779, 0.8923], ["Zn", 0.506, 0.669, 0.9474], ["O", 0.8888, 0.4181, 0.9071], ["O", 0.3379, 0.8102, 0.6501], ["O", 0.866, 0.4039, 0.7099], ["Si", 0.9149, 0.0611, 0.8897], ["Zn", 0.7721, 0.6831, 0.8375], ["O", 0.3262, 0.2816, 0.8617], ["Zn", 0.5182, 0.885, 0.6315], ["Zn", 0.9083, 0.8398, 0.9365], ["O", 0.4329, 0.2657, 0.7725], ["O", 0.5211, 0.2438, 0.6527], ["Zn", 0.6599, 0.6025, 0.7301], ["Zn", 0.3205, 0.9482, 0.7889], ["O", 0.1345, 0.3553, 0.7042], ["Zn", 0.0469, 0.1949, 0.7294], ["Si", 0.1419, 0.3279, 0.672], ["O", 0.27, 0.0408, 0.8877], ["Zn", 0.8384, 0.3426, 0.9442], ["O", 0.695, 0.6277, 0.7694], ["O", 0.6344, 0.9499, 0.7701], ["O", 0.1089, 0.0522, 0.7164], ["Zn", 0.8144, 0.9949, 0.6263], ["O", 0.6528, 0.5834, 0.6593], ["Zn", 0.541, 0.2969, 0.7405], ["Zn", 0.8116, 0.106, 0.6797], ["O", 0.8412, 0.8614, 0.8187], ["O", 0.3127, 0.6548, 0.6063], ["O", 0.6708, 0.3334, 0.9613], ["O", 0.6838, 0.0413, 0.6511], ["Zn", 0.1735, 0.6932, 0.6237], ["Zn", 0.1682, 0.5416, 0.7197], ["O", 0.8231, 0.3981, 0.6485], ["Si", 0.2316, 0.1625, 0.8833], ["Zn", 0.686, 0.9986, 0.9417], ["Si", 0.3304, 0.8216, 0.9523], ["O", 0.495, 0.0252, 0.6092], ["O", 0.2293, 0.4755, 0.6554], ["O", 0.1092, 0.2496, 0.7654], ["Zn", 0.2128, 0.1403, 0.9464], ["O", 0.3264, 0.8217, 0.9197], ["Si", 0.0937, 0.4069, 0.8339], ["O", 0.0023, 0.3822, 0.8618], ["O", 0.0013, 0.7548, 0.9144], ["O", 0.1513, 0.3247, 0.6068], ["Zn", 0.0124, 0.6598, 0.9459], ["Zn", 0.2278, 0.094, 0.6845], ["Zn", 0.2982, 0.6532, 0.6722], ["Zn", 0.5021, 0.3329, 0.6216], ["O", 0.1653, 0.3079, 0.9601], ["O", 0.2612, 0.5172, 0.8391], ["O", 0.8483, 0.0702, 0.7148], ["O", 0.7976, 0.0004, 0.8663], ["O", 0.1754, 0.9613, 0.6541], ["O", 0.3418, 0.6873, 0.9638], ["Zn", 0.564, 0.2676, 0.7986], ["O", 0.6907, 0.5381, 0.9097], ["Zn", 0.7109, 0.821, 0.7691], ["Si", 0.6216, 0.0036, 0.8004], ["O", 0.3625, 0.6312, 0.7074], ["Zn", 0.392, 0.4626, 0.8493], ["Zn", 0.9998, 0.8388, 0.6326], ["O", 0.2152, 0.2362, 0.6632], ["Zn", 0.6247, 0.8305, 0.8523], ["O", 0.175, 0.0031, 0.7841], ["O", 0.035, 0.4845, 0.8141], ["O", 0.8305, 0.1711, 0.9614], ["Zn", 0.1648, 0.9757, 0.7448], ["Zn", 0.9752, 0.8711, 0.7913], ["Si", 0.8579, 0.5138, 0.6232], ["O", 0.9818, 0.4954, 0.6054], ["O", 0.3685, 0.1564, 0.9637], ["O", 0.1542, 0.4763, 0.9069], ["O", 0.6002, 0.7412, 0.7349], ["O", 0.9056, 0.9142, 0.7587], ["O", 0.8424, 0.6735, 0.962], ["O", 0.055, 0.2536, 0.8224], ["O", 0.6932, 0.4537, 0.8079], ["O", 0.8609, 0.9701, 0.9178], ["O", 0.6033, 0.7756, 0.6822], ["Zn", 0.2705, 0.4176, 0.9271], ["Zn", 0.5718, 0.5831, 0.8924], ["O", 0.5441, 0.8674, 0.8203], ["O", 0.0242, 0.0082, 0.9612], ["Zn", 0.319, 0.4955, 0.6203], ["O", 0.86, 0.2677, 0.7555], ["O", 0.4888, 0.4943, 0.6079], ["O", 0.8935, 0.6417, 0.8561], ["O", 0.162, 0.8437, 0.6056], ["Zn", 0.2149, 0.8409, 0.6774], ["Zn", 0.322, 0.0061, 0.6258], ["O", 0.9369, 0.6696, 0.7906], ["Zn", 0.9797, 0.3242, 0.6234], ["O", 0.1874, 0.7163, 0.8666], ["Zn", 0.0967, 0.6277, 0.7845], ["Zn", 0.6627, 0.1984, 0.6367], ["O", 0.3437, 0.0114, 0.6985], ["O", 0.4283, 0.5923, 0.9124], ["Zn", 0.4984, 0.9566, 0.8959], ["O", 0.9505, 0.2148, 0.9038], ["O", 0.6976, 0.375, 0.6065], ["O", 0.7814, 0.1142, 0.8094], ["O", 0.6149, 0.0952, 0.9198], ["O", 0.521, 0.0765, 0.7997], ["O", 0.9948, 0.4992, 0.9628], ["O", 0.4693, 0.9621, 0.9647], ["O", 0.7777, 0.4526, 0.7571], ["O", 0.8305, 0.849, 0.6519], ["Zn", 0.665, 0.5027, 0.9472], ["Si", 0.5177, 0.7629, 0.7108], ["Zn", 0.8963, 0.054, 0.83], ["Zn", 0.2431, 0.2076, 0.7767], ["Zn", 0.0426, 0.6408, 0.8377], ["O", 0.8282, 0.1625, 0.6066], ["O", 0.8078, 0.7369, 0.702], ["O", 0.2273, 0.7723, 0.8083], ["O", 0.6452, 0.823, 0.6092], ["Zn", 0.7157, 0.0874, 0.7404], ["O", 0.5058, 0.5065, 0.9629], ["Zn", 0.9443, 0.522, 0.6786], ["O", 0.1327, 0.6521, 0.6912], ["O", 0.8239, 0.6392, 0.6072], ["Zn", 0.5185, 0.1516, 0.9452]]}, "structure_after_r2scan": {"lattice_angstrom": [[9.567, 5.524, 0.0], [-9.567, 5.524, 0.0], [0.0, 0.0, 49.214]], "sites_fractional": [["Ga", 0.9969, 0.4985, 0.569], ["Ga", 0.1652, 0.8342, 0.569], ["Ga", 1.0, 0.9983, 0.5706], ["Ga", 0.1635, 0.331, 0.5694], ["Ga", 0.3274, 0.6658, 0.5696], ["Ga", 0.3318, 0.1667, 0.5693], ["Ga", 0.4978, 0.4984, 0.5694], ["Ga", 0.6616, 0.8337, 0.5713], ["Ga", 0.4984, 0.0037, 0.5715], ["Ga", 0.6717, 0.3371, 0.571], ["Ga", 0.8331, 0.6643, 0.5699], ["Ga", 0.8319, 0.1629, 0.5705], ["N", 0.1616, 0.6654, 0.5563], ["N", 0.3329, 0.0015, 0.5566], ["N", 0.1645, 0.1652, 0.5567], ["N", 0.3319, 0.4989, 0.5569], ["N", 0.4969, 0.8346, 0.5579], ["N", 0.5019, 0.3335, 0.5575], ["N", 0.6658, 0.6675, 0.5582], ["N", 0.8312, 0.9958, 0.5574], ["N", 0.6675, 0.1686, 0.5579], ["N", 0.8332, 0.5011, 0.5561], ["N", 0.9963, 0.8316, 0.557], ["N", 0.9978, 0.3324, 0.557], ["Ga", 0.1659, 0.6665, 0.5171], ["Ga", 0.3339, 0.0003, 0.5173], ["Ga", 0.1662, 0.1662, 0.5173], ["Ga", 0.3331, 0.4998, 0.5173], ["Ga", 0.4999, 0.8341, 0.518], ["Ga", 0.5007, 0.3332, 0.5176], ["Ga", 0.667, 0.6674, 0.5179], ["Ga", 0.8331, 0.9993, 0.5178], ["Ga", 0.6667, 0.167, 0.518], ["Ga", 0.8332, 0.5001, 0.517], ["Ga", 0.9994, 0.8332, 0.5175], ["Ga", 0.9996, 0.3331, 0.5174], ["N", 0.0, 0.5, 0.5043], ["N", 0.1667, 0.8333, 0.5043], ["N", 0.0, 0.0, 0.5043], ["N", 0.1667, 0.3333, 0.5043], ["N", 0.3333, 0.6667, 0.5043], ["N", 0.3333, 0.1667, 0.5043], ["N", 0.5, 0.5, 0.5043], ["N", 0.6667, 0.8333, 0.5043], ["N", 0.5, 0.0, 0.5043], ["N", 0.6667, 0.3333, 0.5043], ["N", 0.8333, 0.6667, 0.5043], ["N", 0.8333, 0.1667, 0.5043], ["Ga", 0.0, 0.5, 0.4646], ["Ga", 0.1667, 0.8333, 0.4646], ["Ga", 0.0, 0.0, 0.4646], ["Ga", 0.1667, 0.3333, 0.4646], ["Ga", 0.3333, 0.6667, 0.4646], ["Ga", 0.3333, 0.1667, 0.4646], ["Ga", 0.5, 0.5, 0.4646], ["Ga", 0.6667, 0.8333, 0.4646], ["Ga", 0.5, 0.0, 0.4646], ["Ga", 0.6667, 0.3333, 0.4646], ["Ga", 0.8333, 0.6667, 0.4646], ["Ga", 0.8333, 0.1667, 0.4646], ["N", 0.1667, 0.6667, 0.4516], ["N", 0.3333, 1.0, 0.4516], ["N", 0.1667, 0.1667, 0.4516], ["N", 0.3333, 0.5, 0.4516], ["N", 0.5, 0.8333, 0.4516], ["N", 0.5, 0.3333, 0.4516], ["N", 0.6667, 0.6667, 0.4516], ["N", 0.8333, 1.0, 0.4516], ["N", 0.6667, 0.1667, 0.4516], ["N", 0.8333, 0.5, 0.4516], ["N", 0.0, 0.8333, 0.4516], ["N", 1.0, 0.3333, 0.4516], ["Ga", 0.1667, 0.6667, 0.4118], ["Ga", 0.3333, 1.0, 0.4118], ["Ga", 0.1667, 0.1667, 0.4118], ["Ga", 0.3333, 0.5, 0.4118], ["Ga", 0.5, 0.8333, 0.4118], ["Ga", 0.5, 0.3333, 0.4118], ["Ga", 0.6667, 0.6667, 0.4118], ["Ga", 0.8333, 1.0, 0.4118], ["Ga", 0.6667, 0.1667, 0.4118], ["Ga", 0.8333, 0.5, 0.4118], ["Ga", 0.0, 0.8333, 0.4118], ["Ga", 1.0, 0.3333, 0.4118], ["N", 0.0, 0.5, 0.3988], ["N", 0.1667, 0.8333, 0.3988], ["N", 0.0, 0.0, 0.3988], ["N", 0.1667, 0.3333, 0.3988], ["N", 0.3333, 0.6667, 0.3988], ["N", 0.3333, 0.1667, 0.3988], ["N", 0.5, 0.5, 0.3988], ["N", 0.6667, 0.8333, 0.3988], ["N", 0.5, 0.0, 0.3988], ["N", 0.6667, 0.3333, 0.3988], ["N", 0.8333, 0.6667, 0.3988], ["N", 0.8333, 0.1667, 0.3988], ["Ga", 0.0, 0.5, 0.359], ["Ga", 0.1667, 0.8333, 0.359], ["Ga", 0.0, 0.0, 0.359], ["Ga", 0.1667, 0.3333, 0.359], ["Ga", 0.3333, 0.6667, 0.359], ["Ga", 0.3333, 0.1667, 0.359], ["Ga", 0.5, 0.5, 0.359], ["Ga", 0.6667, 0.8333, 0.359], ["Ga", 0.5, 0.0, 0.359], ["Ga", 0.6667, 0.3333, 0.359], ["Ga", 0.8333, 0.6667, 0.359], ["Ga", 0.8333, 0.1667, 0.359], ["N", 0.1667, 0.6667, 0.346], ["N", 0.3333, 1.0, 0.346], ["N", 0.1667, 0.1667, 0.346], ["N", 0.3333, 0.5, 0.346], ["N", 0.5, 0.8333, 0.346], ["N", 0.5, 0.3333, 0.346], ["N", 0.6667, 0.6667, 0.346], ["N", 0.8333, 1.0, 0.346], ["N", 0.6667, 0.1667, 0.346], ["N", 0.8333, 0.5, 0.346], ["N", 0.0, 0.8333, 0.346], ["N", 1.0, 0.3333, 0.346], ["H", 0.3333, 1.0, 0.3253], ["H", 0.1667, 0.1667, 0.3253], ["H", 0.3333, 0.5, 0.3253], ["H", 0.5, 0.8333, 0.3253], ["H", 0.6667, 0.6667, 0.3253], ["H", 0.6667, 0.1667, 0.3253], ["H", 0.8333, 0.5, 0.3253], ["H", 0.0, 0.8333, 0.3253], ["H", 1.0, 0.3333, 0.3253], ["Ga", 0.0007, 0.5002, 0.9998], ["Ga", 0.1689, 0.8331, 0.0022], ["Ga", 0.0066, 0.0021, 1.0], ["Ga", 0.1681, 0.3326, 0.9972], ["Ga", 0.333, 0.6665, 0.0014], ["Ga", 0.3412, 0.1678, 0.0013], ["Ga", 0.501, 0.5018, 0.9997], ["Ga", 0.6687, 0.8366, 0.9985], ["Ga", 0.4964, 0.9952, 0.0024], ["Ga", 0.6687, 0.3366, 0.9999], ["Ga", 0.8355, 0.6698, 0.9998], ["Ga", 0.8337, 0.1682, 0.9996], ["N", 0.1665, 0.6647, 0.014], ["N", 0.3336, 0.999, 0.0147], ["N", 0.1724, 0.1699, 0.0126], ["N", 0.3316, 0.4985, 0.0121], ["N", 0.5023, 0.8319, 0.0139], ["N", 0.5044, 0.3377, 0.0134], ["N", 0.6689, 0.6709, 0.0125], ["N", 0.8369, 0.002, 0.0119], ["N", 0.6654, 0.1661, 0.0123], ["N", 0.8343, 0.502, 0.0131], ["N", 0.0027, 0.8347, 0.0132], ["N", 0.0021, 0.3326, 0.0121], ["Ga", 0.1663, 0.6658, 0.0532], ["Ga", 0.3332, 0.0, 0.0537], ["Ga", 0.1674, 0.1677, 0.0523], ["Ga", 0.3325, 0.4989, 0.0522], ["Ga", 0.5008, 0.8328, 0.0531], ["Ga", 0.501, 0.3344, 0.0528], ["Ga", 0.667, 0.6676, 0.0522], ["Ga", 0.8335, 0.9999, 0.0521], ["Ga", 0.6669, 0.1672, 0.0526], ["Ga", 0.8335, 0.5005, 0.0526], ["Ga", 0.9999, 0.8334, 0.0528], ["Ga", 0.001, 0.3334, 0.0521], ["N", 0.0, 0.5, 0.0658], ["N", 0.1667, 0.8333, 0.0658], ["N", 0.0, 0.0, 0.0658], ["N", 0.1667, 0.3333, 0.0658], ["N", 0.3333, 0.6667, 0.0658], ["N", 0.3333, 0.1667, 0.0658], ["N", 0.5, 0.5, 0.0658], ["N", 0.6667, 0.8333, 0.0658], ["N", 0.5, 0.0, 0.0658], ["N", 0.6667, 0.3333, 0.0658], ["N", 0.8333, 0.6667, 0.0658], ["N", 0.8333, 0.1667, 0.0658], ["Ga", 0.0, 0.5, 0.1055], ["Ga", 0.1667, 0.8333, 0.1055], ["Ga", 0.0, 0.0, 0.1055], ["Ga", 0.1667, 0.3333, 0.1055], ["Ga", 0.3333, 0.6667, 0.1055], ["Ga", 0.3333, 0.1667, 0.1055], ["Ga", 0.5, 0.5, 0.1055], ["Ga", 0.6667, 0.8333, 0.1055], ["Ga", 0.5, 0.0, 0.1055], ["Ga", 0.6667, 0.3333, 0.1055], ["Ga", 0.8333, 0.6667, 0.1055], ["Ga", 0.8333, 0.1667, 0.1055], ["N", 0.1667, 0.6667, 0.1186], ["N", 0.3333, 1.0, 0.1186], ["N", 0.1667, 0.1667, 0.1186], ["N", 0.3333, 0.5, 0.1186], ["N", 0.5, 0.8333, 0.1186], ["N", 0.5, 0.3333, 0.1186], ["N", 0.6667, 0.6667, 0.1186], ["N", 0.8333, 1.0, 0.1186], ["N", 0.6667, 0.1667, 0.1186], ["N", 0.8333, 0.5, 0.1186], ["N", 0.0, 0.8333, 0.1186], ["N", 1.0, 0.3333, 0.1186], ["Ga", 0.1667, 0.6667, 0.1583], ["Ga", 0.3333, 1.0, 0.1583], ["Ga", 0.1667, 0.1667, 0.1583], ["Ga", 0.3333, 0.5, 0.1583], ["Ga", 0.5, 0.8333, 0.1583], ["Ga", 0.5, 0.3333, 0.1583], ["Ga", 0.6667, 0.6667, 0.1583], ["Ga", 0.8333, 1.0, 0.1583], ["Ga", 0.6667, 0.1667, 0.1583], ["Ga", 0.8333, 0.5, 0.1583], ["Ga", 0.0, 0.8333, 0.1583], ["Ga", 1.0, 0.3333, 0.1583], ["N", 0.0, 0.5, 0.1713], ["N", 0.1667, 0.8333, 0.1713], ["N", 0.0, 0.0, 0.1713], ["N", 0.1667, 0.3333, 0.1713], ["N", 0.3333, 0.6667, 0.1713], ["N", 0.3333, 0.1667, 0.1713], ["N", 0.5, 0.5, 0.1713], ["N", 0.6667, 0.8333, 0.1713], ["N", 0.5, 0.0, 0.1713], ["N", 0.6667, 0.3333, 0.1713], ["N", 0.8333, 0.6667, 0.1713], ["N", 0.8333, 0.1667, 0.1713], ["Ga", 0.0, 0.5, 0.2111], ["Ga", 0.1667, 0.8333, 0.2111], ["Ga", 0.0, 0.0, 0.2111], ["Ga", 0.1667, 0.3333, 0.2111], ["Ga", 0.3333, 0.6667, 0.2111], ["Ga", 0.3333, 0.1667, 0.2111], ["Ga", 0.5, 0.5, 0.2111], ["Ga", 0.6667, 0.8333, 0.2111], ["Ga", 0.5, 0.0, 0.2111], ["Ga", 0.6667, 0.3333, 0.2111], ["Ga", 0.8333, 0.6667, 0.2111], ["Ga", 0.8333, 0.1667, 0.2111], ["N", 0.1667, 0.6667, 0.2241], ["N", 0.3333, 1.0, 0.2241], ["N", 0.1667, 0.1667, 0.2241], ["N", 0.3333, 0.5, 0.2241], ["N", 0.5, 0.8333, 0.2241], ["N", 0.5, 0.3333, 0.2241], ["N", 0.6667, 0.6667, 0.2241], ["N", 0.8333, 1.0, 0.2241], ["N", 0.6667, 0.1667, 0.2241], ["N", 0.8333, 0.5, 0.2241], ["N", 0.0, 0.8333, 0.2241], ["N", 1.0, 0.3333, 0.2241], ["H", 0.3333, 1.0, 0.2448], ["H", 0.1667, 0.1667, 0.2448], ["H", 0.3333, 0.5, 0.2448], ["H", 0.5, 0.8333, 0.2448], ["H", 0.6667, 0.6667, 0.2448], ["H", 0.6667, 0.1667, 0.2448], ["H", 0.8333, 0.5, 0.2448], ["H", 0.0, 0.8333, 0.2448], ["H", 1.0, 0.3333, 0.2448], ["Zn", 0.9718, 0.1484, 0.945], ["O", 0.6595, 0.8496, 0.9606], ["O", 0.6097, 0.4635, 0.7164], ["Zn", 0.9405, 0.9487, 0.7195], ["Zn", 0.3724, 0.8132, 0.8375], ["O", 0.3335, 0.1768, 0.6071], ["Si", 0.4621, 0.025, 0.7242], ["Si", 0.9277, 0.443, 0.7442], ["O", 0.5402, 0.9326, 0.7195], ["Si", 0.7544, 0.7736, 0.6761], ["O", 0.0015, 0.3004, 0.6618], ["Zn", 0.3081, 0.6666, 0.888], ["O", 0.6053, 0.6572, 0.8554], ["O", 0.9977, 0.6519, 0.6431], ["Si", 0.8213, 0.5828, 0.7861], ["Zn", 0.6628, 0.6649, 0.6226], ["Zn", 0.1568, 0.8395, 0.8888], ["O", 0.0919, 0.5615, 0.7516], ["Zn", 0.1667, 0.1647, 0.6255], ["O", 0.2802, 0.2517, 0.914], ["O", 0.0098, 0.9966, 0.6085], ["O", 0.1864, 0.8169, 0.9647], ["O", 0.4724, 0.8485, 0.8728], ["Si", 0.0104, 0.3868, 0.8946], ["O", 0.3399, 0.9616, 0.7472], ["Zn", 0.9957, 0.2723, 0.7883], ["O", 0.0952, 0.0964, 0.878], ["O", 0.5996, 0.1716, 0.7331], ["Zn", 0.6173, 0.4437, 0.6792], ["Zn", 0.864, 0.5792, 0.8923], ["Zn", 0.5068, 0.6777, 0.9464], ["O", 0.8935, 0.4198, 0.9072], ["O", 0.3658, 0.8168, 0.6503], ["O", 0.8989, 0.4368, 0.7124], ["Si", 0.9464, 0.0728, 0.8898], ["Zn", 0.7911, 0.7125, 0.8377], ["O", 0.3653, 0.2918, 0.8628], ["Zn", 0.553, 0.9302, 0.6351], ["Zn", 0.92, 0.8452, 0.937], ["O", 0.4737, 0.3015, 0.7755], ["O", 0.5014, 0.2733, 0.6594], ["Zn", 0.7058, 0.6392, 0.7333], ["Zn", 0.3707, 0.9905, 0.7875], ["O", 0.1656, 0.3794, 0.7053], ["Zn", 0.0888, 0.2226, 0.7306], ["Si", 0.1604, 0.3475, 0.6731], ["O", 0.3008, 0.045, 0.8882], ["Zn", 0.8336, 0.3427, 0.9437], ["O", 0.7474, 0.6627, 0.7726], ["O", 0.696, 0.9878, 0.7727], ["O", 0.1522, 0.0868, 0.7163], ["Zn", 0.8381, 0.9913, 0.6245], ["O", 0.6677, 0.6223, 0.6607], ["Zn", 0.5748, 0.3284, 0.7426], ["Zn", 0.8404, 0.1385, 0.6815], ["O", 0.8736, 0.8864, 0.8158], ["O", 0.2915, 0.6366, 0.6056], ["O", 0.6702, 0.3401, 0.9617], ["O", 0.69, 0.0851, 0.6576], ["Zn", 0.1885, 0.7018, 0.6268], ["Zn", 0.2005, 0.566, 0.7203], ["O", 0.7943, 0.4316, 0.6547], ["Si", 0.2677, 0.1748, 0.8844], ["Zn", 0.6555, 0.0048, 0.9432], ["Si", 0.3261, 0.8232, 0.9517], ["O", 0.4949, 0.0222, 0.6084], ["O", 0.2749, 0.4908, 0.6578], ["O", 0.1423, 0.27, 0.7674], ["Zn", 0.2114, 0.1552, 0.9477], ["O", 0.32, 0.8238, 0.9194], ["Si", 0.1221, 0.4237, 0.8372], ["O", 0.0103, 0.3953, 0.8621], ["O", 0.0054, 0.7569, 0.9148], ["O", 0.1561, 0.3237, 0.6072], ["Zn", 0.0126, 0.6577, 0.9457], ["Zn", 0.2681, 0.119, 0.6834], ["Zn", 0.34, 0.6699, 0.674], ["Zn", 0.5042, 0.3345, 0.6229], ["O", 0.1611, 0.3076, 0.9592], ["O", 0.2815, 0.527, 0.8482], ["O", 0.8842, 0.096, 0.7157], ["O", 0.8334, 0.0093, 0.8658], ["O", 0.1978, 0.968, 0.6548], ["O", 0.3402, 0.6903, 0.9634], ["Zn", 0.6066, 0.3024, 0.8006], ["O", 0.6939, 0.5377, 0.9099], ["Zn", 0.7744, 0.8597, 0.7728], ["Si", 0.6695, 0.0417, 0.802], ["O", 0.4005, 0.6621, 0.7107], ["Zn", 0.4184, 0.4743, 0.8519], ["Zn", 0.0194, 0.8455, 0.634], ["O", 0.1951, 0.2266, 0.6633], ["Zn", 0.6394, 0.8611, 0.8563], ["O", 0.2199, 0.0389, 0.7881], ["O", 0.0777, 0.5061, 0.8152], ["O", 0.8233, 0.1699, 0.9612], ["Zn", 0.18, 0.0012, 0.7478], ["Zn", 0.0279, 0.896, 0.7944], ["Si", 0.8531, 0.5168, 0.6249], ["O", 0.9601, 0.4747, 0.607], ["O", 0.3639, 0.1596, 0.9646], ["O", 0.1633, 0.4893, 0.907], ["O", 0.6438, 0.7751, 0.7384], ["O", 0.968, 0.9235, 0.7574], ["O", 0.8447, 0.678, 0.9621], ["O", 0.0952, 0.2751, 0.8254], ["O", 0.7326, 0.4871, 0.8117], ["O", 0.8897, 0.9807, 0.9173], ["O", 0.6389, 0.8182, 0.6857], ["Zn", 0.2774, 0.4241, 0.9254], ["Zn", 0.5908, 0.603, 0.8929], ["O", 0.5884, 0.9101, 0.8224], ["O", 0.0271, 0.011, 0.9624], ["Zn", 0.324, 0.4967, 0.6205], ["O", 0.8993, 0.2947, 0.7565], ["O", 0.4935, 0.4981, 0.608], ["O", 0.9081, 0.6669, 0.858], ["O", 0.167, 0.8416, 0.6058], ["Zn", 0.2543, 0.8594, 0.6786], ["Zn", 0.3271, 0.0052, 0.6243], ["O", 0.9826, 0.6919, 0.7966], ["Zn", 0.9841, 0.3204, 0.6232], ["O", 0.1954, 0.7316, 0.8636], ["Zn", 0.1499, 0.6554, 0.7859], ["Zn", 0.6462, 0.2262, 0.6551], ["O", 0.3884, 0.0345, 0.6964], ["O", 0.4374, 0.6031, 0.911], ["Zn", 0.4555, 0.9869, 0.8943], ["O", 0.971, 0.2242, 0.9031], ["O", 0.6925, 0.3792, 0.6082], ["O", 0.826, 0.1568, 0.8122], ["O", 0.6013, 0.1068, 0.9193], ["O", 0.5701, 0.1147, 0.7987], ["O", 0.9915, 0.4972, 0.9629], ["O", 0.465, 0.9643, 0.9646], ["O", 0.8221, 0.4808, 0.7616], ["O", 0.8617, 0.8854, 0.6539], ["Zn", 0.6658, 0.5098, 0.9475], ["Si", 0.5552, 0.7947, 0.7151], ["Zn", 0.9295, 0.0762, 0.8298], ["Zn", 0.2823, 0.2381, 0.7797], ["Zn", 0.0365, 0.6368, 0.8374], ["O", 0.8437, 0.1498, 0.6072], ["O", 0.8403, 0.7658, 0.7021], ["O", 0.2922, 0.8095, 0.804], ["O", 0.6568, 0.8307, 0.6098], ["Zn", 0.7506, 0.1157, 0.7414], ["O", 0.5055, 0.5145, 0.9626], ["Zn", 0.9667, 0.5462, 0.6801], ["O", 0.1636, 0.6668, 0.6903], ["O", 0.8278, 0.6443, 0.6087], ["Zn", 0.5112, 0.1655, 0.9446]]}, "definitions": "The barrier for holes is the channel's valence edge less the insulator's, and that for electrons is the insulator's conduction edge less the channel's. By our own rule, the glass's valence edge passes over one filled level for every 20 anions, which in oxides usually puts it 0.2 to 0.7 eV under the highest, and with nitrogen can put it further. Its conduction edge passes over up to as many empty levels that are spread over fewer than ten atoms.", "run_times": ["r²SCAN and HSE06 on the channel's crystal (4 atoms): 11 s on 16 vCPUs (Intel Xeon).", "melt, quench and vibrations of the glass with PET-MAD, 6 runs (132 atoms): 2,754 to 3,947 s each on 4 vCPUs (AMD EPYC).", "r²SCAN relaxation of the glass in the DFT code, 6 runs (132 atoms): 155 to 936 s each on 16 vCPUs (AMD EPYC, Intel Xeon).", "levels of the glass in the DFT code, once with HSE06 and twice with dielectric-dependent PBE0, 6 runs (132 atoms): 481 to 1,036 s each on 16 vCPUs (AMD EPYC, Intel Xeon).", "melt and quench of the insulator on the channel with PET-MAD, 10 runs (320 atoms): 1,332 to 3,681 s each on 16 vCPUs (AMD EPYC).", "r²SCAN relaxation of the stack in the DFT code, 10 runs (410 atoms): 461 to 967 s each on 16 vCPUs (AMD EPYC, Intel Xeon)."]}